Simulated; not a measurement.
{"formula": "BaSr5S6", "space_group": "C2/m", "property": "band gap under pressure", "method": {"name": "r²SCAN+rVV10, from cells of slightly less and more volume with the shape and atoms relaxed, at 0 K", "program": "dft", "known_error": "In our tests of r²SCAN on nine mostly stiff crystals without moments, the gap's dE/d ln V was on average 1.0 eV from the measured one and its dE/dP 7 meV per GPa, though a soft crystal's error per GPa can be many times that."}, "notes": ["The remaining notes are on the crystal's structure and ground state.", "The gap in r²SCAN+rVV10 is typically 20 to 30% too narrow, by our tests."], "structure": {"cell": {"a": 7.451, "b": 12.905, "c": 7.448, "beta": 109.5}, "sites": [["Ba", "2a", 0, 0, 0], ["Sr", "2d", 0, 0.5, 0.5], ["Sr", "4g", 0, 0.3331, 0], ["Sr", "4h", 0, 0.1661, 0.5], ["S", "4i", 0.2568, 0, 0.7447], ["S", "8j", 0.2441, 0.329, 0.7456]], "relaxed_in": "r²SCAN+rVV10", "starting_structure": "a calculated one from the Alexandria database"}, "values": {"gap_slope_with_pressure_meV_per_GPa": -37.3, "gap_slope_with_log_volume_eV": 1.97, "least_direct_gap_slope_with_log_volume_eV": 2.17, "hydrostatic_bulk_modulus_GPa": 52.7}, "ground_state": {"method": "r²SCAN+rVV10", "program": "dft", "energy_above_hull_meV_per_atom": 11, "band_gap_eV": 2.76, "magnetic_order": "none"}, "notes_on_the_results": {"notes": ["With 2% less and more volume (steps of 0.02 in ln V), and the shape and atoms relaxed, the pressure changes by +1.10 and −1.01 GPa, which is a bulk modulus of 52.7 GPa. Each 1% of volume changes a by 0.33%, b by 0.34% and c by 0.33%, and the angles too.", "The r²SCAN+rVV10 gap changes by −41 meV when squeezed and by +38 meV when stretched, so dE/d ln V is 1.97 eV and dE/dP is −37.3 meV per GPa.", "The least direct gap changes by −45 meV when squeezed and by +42 meV when stretched, so its dE/d ln V is 2.17 eV and its dE/dP is −41.2 meV per GPa."]}, "run_times": {"this_property": ["r²SCAN+rVV10 relaxation in a fixed cell, 7 runs (12 atoms, 5×5×5 k-mesh): from 5 s (1 step) to 17 s (3 steps) on 16 vCPUs (AMD EPYC), summing to 82 s.", "r²SCAN+rVV10 single point with band energies, 3 runs (12 atoms, 3×3×3 k-mesh, bands at 25 k-points): 14 to 16 s each on 4 vCPUs (AMD EPYC), summing to 46 s.", "Together these used 25 vCPU-minutes."]}}